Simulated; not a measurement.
{"formula": "UHSeI", "space_group": "R3m", "property": "magnetic ground state among collinear orders", "method": {"name": "r²SCAN+rVV10", "program": "dft", "known_error": "On compounds of Ce, Yb and the actinides in our tests, it told rightly whether a magnet has a net moment or is an antiferromagnet in 29 of 41, and gave moments to 30 of 43 that have no magnetic order. Its competing phases and elements may have used any of our builds. Put on one zero, their energies agreed within 0.13 meV per atom in nine of ten, but about one magnetic run in fifty ended in another state."}, "notes": ["The moments are spins alone, and a site's is that within a sphere whose radius is about 0.4 of its atom's shortest bond.", "The values with spin–orbit coupling rest on a further run, with no atom moved and the spins started along c. All the others leave it out. A small change in an actinide's spin doesn't show that the coupling matters little.", "A partly filled 5f shell has several states in r²SCAN, and a calculation can end in one that is up to 0.1 eV per atom above the lowest, with another gap and another ranking of the magnetic orders.", "The moments on uranium are the spins alone, without the orbital moment, which opposes the spin and is usually as large or larger. The real moments on uranium, and their order, may be quite different, or they may vanish.", "r²SCAN puts the filled 5f levels of uranium too high and the empty ones too low, so the real gap may be much wider than r²SCAN's."], "caution": "Some of these results are doubtful; see the notes after them.", "values": {"magnetic_order": "ferromagnetic", "kind_of_order_is_decided_in_this_method": true, "net_moment_μB_per_formula_unit": 2.0, "magnetisation_T": 0.24, "site_moments_μB": {"U": 1.71, "Se": -0.1, "I": -0.06}, "with_spin_orbit": {"sizes_of_spin_moments_μB": {"U": 1.58}, "net_spin_moment_μB_per_formula_unit": 1.89}, "without_it_on_the_same_k_points": {"sizes_of_spin_moments_μB": {"U": 1.71}, "net_spin_moment_μB_per_formula_unit": 2.0}}, "structure": {"cell": {"a": 3.921, "c": 21.504}, "sites": [["U", "3a", 0, 0, 0], ["H", "3a", 0, 0, 0.3403], ["Se", "3a", 0, 0, 0.5866], ["I", "3a", 0, 0, 0.7691]], "relaxed_in": "r²SCAN+rVV10", "starting_structure": "a calculated one from the Alexandria database"}, "ground_state": {"method": "r²SCAN+rVV10", "program": "dft", "energy_above_hull_meV_per_atom": 48}, "notes_on_the_results": {"notes": ["By their coarse meshes of k-points, the list's energies can be several meV off.", "This is the lowest state found from seven collinear starts. The list's distances and energies, per U, are from rougher runs with fewer k-points, on the structure relaxed from parallel spins. With the two compared states relaxed and with the full k-points, the best other state lies 1.4 meV per U higher. The list leaves out further states, from +36 up."]}}